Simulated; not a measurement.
{"series": "Core levels of the products of the adsorption of the hydrides of Ge, As, Se and Br on bare Si₀.₅Ge₀.₅(100), with buckled dimers (p(2×2))", "what_changes": "the element", "about": "These values are gathered from the members' own records, and the series may have further members that aren't given here. A pair of members is compared in the methods that have both. The methods disagree on it if two put it in opposite orders, each by more than any stated margin, and it's otherwise too close to tell if one is within that margin. Signs are counted likewise. A percentage is null where the mean size is within the margin. Agreement between methods doesn't show that they're right.", "quantities": [{"quantity": "shift of the named atom's line from the free molecule's, in eV", "methods_and_checks": ["Plane-wave PAW DFT in VASP 6.6.1, as the difference of total energies with and without a core hole, corrected on a surface for the hole's periodic images. Each functional takes the same structure, which r²SCAN+rVV10 in our DFT code relaxed, mostly from a learned potential's proposal. Each element's binding energies are tied to one measured line, so the functionals' agreement on their size shows little, and it's their changes between members that test them. The runs have a frozen core, and on our test molecules r²SCAN's 2p shifts of Al, Si, P and S were on average 6 to 7% larger than all-electron PySCF's, by up to 0.6 eV, and some metals' were off by as large a share or more. A small shift whose initial- and final-state parts nearly cancel can be off by a larger one. A member with unlike atoms of an element gives the sort that its note names. Unless the quantity names an element, that atom can be of another element from one member to the next, as the one that binds comes first. Outside metals each face has its own zero, its vacuum level, so a change of binding energy between faces includes that of their potentials, and spectra wouldn't show it as it stands. Members can differ in their site and coverage, and their own records have the known errors."], "members": [{"member": "AsH3", "note": "3d5/2 of As in AsH2, bonded to 2 H, and to Si of the surface; counted from free AsH3's As bonded to 3 H; its own record has a doubt; its sort is unchecked against measurements", "r²SCAN": -2.69, "HSE06": -2.71, "PBEsol": -2.7}, {"member": "HBr", "note": "3d5/2 of Br, bonded to Si of the surface; counted from free HBr's Br bonded to H; its sort is unchecked against measurements", "r²SCAN": -3.31, "HSE06": -3.37, "PBEsol": -3.35}], "agreement": {"margin": 0.1, "all methods": {"on_each_member's_sign": {"agree": 2, "disagree": 0}, "on_each_pair's_order": {"agree": 1, "disagree": 0}}, "HSE06 against r²SCAN": {"on_each_member's_sign": {"agree": 2, "disagree": 0}, "on_each_pair's_order": {"agree": 1, "disagree": 0}, "mean_difference": -0.04, "mean_absolute_difference_as_percent_of_the_mean_size": 1.3, "mean_absolute_difference_in_changes_between_members_as_percent_of_their_mean_size": 6.5}, "PBEsol against r²SCAN": {"on_each_member's_sign": {"agree": 2, "disagree": 0}, "on_each_pair's_order": {"agree": 1, "disagree": 0}, "mean_difference": -0.025, "mean_absolute_difference_as_percent_of_the_mean_size": 0.8, "mean_absolute_difference_in_changes_between_members_as_percent_of_their_mean_size": 4.8}}}, {"quantity": "shift from the substrate's own line, of a surface atom that the species has changed, in eV", "methods_and_checks": ["Plane-wave PAW DFT in VASP 6.6.1, as the difference of total energies with and without a core hole, corrected on a surface for the hole's periodic images. Each functional takes the same structure, which r²SCAN+rVV10 in our DFT code relaxed, mostly from a learned potential's proposal. Each element's binding energies are tied to one measured line, so the functionals' agreement on their size shows little, and it's their changes between members that test them. The runs have a frozen core, and on our test molecules r²SCAN's 2p shifts of Al, Si, P and S were on average 6 to 7% larger than all-electron PySCF's, by up to 0.6 eV, and some metals' were off by as large a share or more. A small shift whose initial- and final-state parts nearly cancel can be off by a larger one. A member with unlike atoms of an element gives the sort that its note names. Unless the quantity names an element, that atom can be of another element from one member to the next, as the one that binds comes first. Outside metals each face has its own zero, its vacuum level, so a change of binding energy between faces includes that of their potentials, and spectra wouldn't show it as it stands. Members can differ in their site and coverage, and their own records have the known errors."], "members": [{"member": "AsH3", "note": "2p3/2 of surface Si bonded to Si and 2 Ge, and to As of the species; its own record has a doubt; its sort is unchecked against measurements", "r²SCAN": -0.12, "HSE06": -0.11, "PBEsol": -0.09}, {"member": "HBr", "note": "2p3/2 of surface Si bonded to 3 Ge, and to Br of the species; its sort is unchecked against measurements", "r²SCAN": 0.7, "HSE06": 0.72, "PBEsol": 0.65}], "agreement": {"margin": 0.1, "all methods": {"on_each_member's_sign": {"agree": 1, "disagree": 0, "too_close_to_tell": 1}, "on_each_pair's_order": {"agree": 1, "disagree": 0}}, "HSE06 against r²SCAN": {"on_each_member's_sign": {"agree": 2, "disagree": 0}, "on_each_pair's_order": {"agree": 1, "disagree": 0}, "mean_difference": 0.015, "mean_absolute_difference_as_percent_of_the_mean_size": 3.7, "mean_absolute_difference_in_changes_between_members_as_percent_of_their_mean_size": 1.2}, "PBEsol against r²SCAN": {"on_each_member's_sign": {"agree": 1, "disagree": 0, "too_close_to_tell": 1}, "on_each_pair's_order": {"agree": 1, "disagree": 0}, "mean_difference": -0.01, "mean_absolute_difference_as_percent_of_the_mean_size": 9.8, "mean_absolute_difference_in_changes_between_members_as_percent_of_their_mean_size": 9.8}}}]}